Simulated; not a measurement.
{"formula": "Mg2Cr3TiS8", "space_group": "R-3m", "property": "effective masses", "method": {"name": "r²SCAN without spin–orbit coupling or phonons, as the bare bands' conductivity masses, averaged over each edge's carriers at 300 K", "program": "The DFT code and BoltzTraP2 26.3.1", "known_error": "We have no test on magnets, whose masses depend strongly on the functional."}, "notes": ["A carrier's mass is the harmonic mean over directions.", "The distance to the next band is the least at one k-point, among the states within 0.1 eV of the edge.", "A density-of-states mass is that of one band with both spins which would hold as many carriers.", "The moments are held in their order, which a real crystal may have lost at 300 K. Another order, even of nearly the same energy, can halve or double a heavy mass.", "Coordinates of k are in the reciprocal axes of the conventional cell.", "The remaining notes are on the crystal's structure and ground state.", "r²SCAN can choose the wrong magnetic order, or give one to a crystal that really has none."], "caution": "Some of these results are doubtful; see the notes after them.", "values": {"electron_mass_mₑ": 1.6, "electron_masses_by_direction_mₑ": {"in the ab plane": 1.9, "along c": 1.2}, "electron_density_of_states_mass_mₑ": 3.7, "effective_density_of_conduction_states_at_300_K_per_cm3": 1.8e+20, "conduction_bottom_at": "near k = (0, 0.45, 0.88)", "distance_to_the_next_conduction_band_of_its_spin_eV": 0.0, "distance_to_the_conduction_bottom_of_the_other_spin_eV": 0.04, "hole_mass_mₑ": 2.0, "hole_masses_by_direction_mₑ": {"in the ab plane": 2.7, "along c": 1.4}, "hole_density_of_states_mass_mₑ": 4.0, "effective_density_of_valence_states_at_300_K_per_cm3": 2e+20, "valence_top_at": "near k = (0.24, 0.22, 1.46)", "distance_to_the_next_valence_band_of_its_spin_eV": 1.21, "distance_to_the_valence_top_of_the_other_spin_eV": 1.45}, "structure": {"cell": {"a": 7.256, "c": 17.653}, "sites": [["Mg", "6c", 0, 0, 0.3759], ["Cr", "9d", 0.5, 0, 0.5], ["Ti", "3a", 0, 0, 0], ["S", "6c", 0, 0, 0.2376], ["S", "18h", 0.1523, 0.8477, 0.0893]], "relaxed_in": "r²SCAN", "starting_structure": "a calculated one from the Materials Project"}, "ground_state": {"method": "r²SCAN", "program": "dft", "energy_above_hull_meV_per_atom": 27, "magnetic_order": "ferromagnetic"}, "notes_on_the_results": {"notes": ["The gap of these bands, 0.36 eV, is well under HSE06's, 1.59, but HSE06 can overstate the gaps of such compounds, so either may be the nearer.", "The real crystal may be a metal, without these band edges.", "The remaining notes are on the crystal's structure and ground state.", "Without a U, the gap in r²SCAN of a compound with moments on an open d shell can be several times too narrow."]}, "run_times": {"this_property": ["r²SCAN single point with band energies, 7 runs (14 atoms, 196 k-points, spin-polarised): from 11 s (bands at 2 k-points) to 54 s (bands at 320 k-points) on 16 vCPUs (AMD EPYC), summing to 3.6 min.", "BoltzTraP2, band interpolation and Boltzmann transport (14 atoms, 8 bands, 486 irreducible k-points): 14 s on 4 vCPUs (AMD EPYC).", "Together these used 58 vCPU-minutes."]}}